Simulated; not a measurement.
{"molecule": "InH(NMe2)2", "what": "The cross section and rate for the ionisation of bis(dimethylamido)hydridoindium by electrons, with its polarisability, in the gas", "formula": "C4H13InN2", "ligands": {"NMe2": "dimethylamido"}, "about": "Each species is calculated as one molecule in vacuum, in its lowest form found. Molecules are chosen to fill series, and some have never been made.", "series": ["The ions of MH(NMe2)2, in the gas", "The ions of In(NMe2)2X, in the gas", "The ions of InHX2, in the gas", "The ions of InH₃₋ₙ(NMe2)ₙ, in the gas", "The ions of InH(NMe2)ₙ, in the gas"], "method": {"structure": "The lowest form found of the neutral, a singlet, from starts that the learned potential OrbMol-v2 proposed. It was relaxed in ωB97X-D3(BJ), in PySCF.", "cross_section": "The binary-encounter-Bethe (BEB) model of Kim and Rudd (Phys. Rev. A 50, 3954), a formula with no fitted constant, on the binding and kinetic energies of Hartree–Fock orbitals from PySCF 2.15.1. Those are in def2-TZVP. The level with the largest share (100%) of the orbital that ωB97X-D3(BJ)'s ion lacks is moved to ωB97M-V's vertical ionisation energy, as is any that lies above that, and the others keep Hartree–Fock's energies, which are often too deep. The rates depend strongly on those levels, so they're rougher than the peak. It's the total over all the ions that a collision gives, but leaves out excitation followed by autoionisation. Orbitals of like energies are listed together. Atoms beyond Ne have that basis uncontracted, and SBKJC core potentials, after Huo and Kim (Chem. Phys. Lett. 319, 576). Ionisation from those cores is left out.", "on_G₀W₀'s_levels": "The same sum, on ωB97X-D3(BJ)'s orbitals in that basis, with their binding energies from PySCF's G₀W₀ (density-fitted, by analytic continuation), and with no level moved. Each estimates a band of the photoelectron spectrum, without spin–orbit coupling, though beyond about 20 eV a real band often breaks up into satellites. Levels that DFT puts deeper than 40 eV only keep DFT's energies, and are marked so. A level's make-up is Löwdin's, in the free atoms' orbitals.", "dipole_and_polarisability": "ωB97M-V without its VV10 term, in PySCF, with all electrons in x2c-TZVPPall and diffuse functions. The polarisability is the electronic part alone, from the dipole in small static fields."}, "checks_against_measurements": ["On 13 measured peak cross sections of main-group molecules (etchants, CO2 and halides of Si, Ga, Ge and Sn), BEB on Hartree–Fock's levels is off by a mean of 1.54 Å² (20.6%), and it misses the limits that were set beforehand (20% in values, 50% in their differences, and 85% of those with the right sign). Its mean signed error is -9.8%, and its largest is 3.71 Å². Its differences between related molecules are 38% off, and 10 of the 11 that are clearly not zero have the right sign. On those 13, BEB on G₀W₀'s levels is off by 22.7%, and misses the limits too. On 7 more (alcohols, oxides of nitrogen and C2H2), which are too few to judge, the two are off by 12.5% and 20.6%, or 16.1% and 19.5% with a rough value for SiMe4.", "The rates, and the cross sections away from the peak, aren't checked.", "On 240 measured photoelectron bands up to 20 eV, of 50 small closed-shell molecules with no metal (matched in order), G₀W₀ is off by a mean of 0.24 eV (1.6%) and at most 1.0 eV, which passes the limit of 3% that was set beforehand. On 58 measured first bands of closed shells, many with heavy atoms, G₀W₀ is off by a mean of 0.15 eV (1.3%) and at most 0.5 eV, which passes the limit of 3% that was set beforehand. Radicals' aren't checked.", "On 16 measured polarisabilities (of hydrides, halides, three metallocenes and OsO4), ωB97M-V is off by a mean of 0.31 Å³ (3.6%), which passes the limit of 6% that was set beforehand, as do its trends. It had no case like this one, so this counts as unchecked."], "vertical_ionisation_energy_eV": {"ωB97M-V": 7.6, "PBE0-D3(BJ)": 7.14, "r²SCAN-D4": 6.91, "B2GP-PLYP-D3(BJ)": 7.55, "CCSD(T)": 7.51}, "Hartree–Fock_orbitals_[binding_eV,kinetic_eV,electrons]": [[8.7, 42.9, 2, "moved to the ionisation energy"], [9.3, 38.4, 2], [11.4, 29.3, 2], [11.6, 44.3, 2], [13.4, 33.9, 2], [13.7, 29.5, 2], [14.0, 31.6, 2], [14.3, 27.3, 4], [15.9, 34.3, 4], [16.5, 27.2, 6], [17.5, 27.5, 2], [22.0, 42.2, 4], [25.5, 38.5, 4], [27.6, 118.0, 10], [31.9, 49.0, 4], [97.0, 89.6, 6], [144.2, 59.7, 2], [305.9, 436.0, 8], [422.4, 601.9, 4]], "BEB_cross_section_Å²": {"8 eV": 0.0817, "10 eV": 0.612, "12 eV": 1.38, "15 eV": 3.09, "20 eV": 7.17, "30 eV": 13.3, "50 eV": 18.7, "70 eV": 20.0, "100 eV": 19.7, "200 eV": 15.9, "500 eV": 9.49, "1000 eV": 5.81}, "its_peak": {"eV": 76, "Å²": 20.1}, "BEB_rate_coefficient_for_Maxwellian_electrons_m³_per_s": {"kT = 2 eV": {"value": 8e-16, "with_the_methods'_highest_and_lowest_ionisation_energies": [8e-16, 1.1e-15]}, "kT = 3 eV": {"value": 5e-15, "with_the_methods'_highest_and_lowest_ionisation_energies": [5e-15, 6e-15]}, "kT = 5 eV": {"value": 2.8e-14, "with_the_methods'_highest_and_lowest_ionisation_energies": [2.8e-14, 3.1e-14]}, "kT = 10 eV": {"value": 1.4e-13, "with_the_methods'_highest_and_lowest_ionisation_energies": [1.4e-13, 1.4e-13]}}, "on_G₀W₀'s_levels": {"G₀W₀_levels_[binding_eV,kinetic_eV,electrons,make-up]": [[7.7, 44.5, 2, "76% N 2p"], [8.4, 38.6, 2, "65% N 2p"], [10.7, 46.1, 2, "49% N 2p"], [10.8, 31.8, 2, "43% H 1s, 23% N 2p"], [12.7, 34.3, 2, "54% C 2p, 34% H 1s"], [13.0, 32.3, 2, "48% C 2p, 35% H 1s"], [13.2, 29.1, 2, "34% H 1s, 33% C 2p"], [13.6, 27.9, 4, "57% C 2p, 38% H 1s"], [14.8, 35.4, 4, "48% C 2p, 28% N 2p"], [15.1, 26.6, 4, "52% C 2p, 26% H 1s"], [15.4, 29.8, 2, "49% C 2p, 24% H 1s"], [16.2, 28.1, 2, "37% C 2p, 26% N 2p"], [19.6, 44.0, 4, "30% H 1s, 22% C 2p"], [22.5, 39.7, 2, "47% C 2s, 31% H 1s"], [22.6, 44.1, 2, "45% C 2s, 30% H 1s"], [24.1, 111.4, 6, "89% In 4d"], [24.1, 120.7, 4, "99% In 4d"], [27.1, 49.3, 4, "43% N 2s, 25% C 2s"], [84.8, 89.8, 6, "100% In 4p", "DFT's"], [127.9, 60.5, 2, "99% In 4s", "DFT's"], [279.9, 435.5, 8, "99% C 1s", "DFT's"], [391.4, 601.4, 4, "100% N 1s", "DFT's"]], "BEB_cross_section_Å²": {"8 eV": 0.0506, "10 eV": 0.747, "12 eV": 1.72, "15 eV": 3.85, "20 eV": 8.67, "30 eV": 15.6, "50 eV": 21.3, "70 eV": 22.5, "100 eV": 22.0, "200 eV": 17.6, "500 eV": 10.5, "1000 eV": 6.38}, "its_peak": {"eV": 74, "Å²": 22.6}, "BEB_rate_coefficient_for_Maxwellian_electrons_m³_per_s": {"kT = 2 eV": 9.7e-16, "kT = 3 eV": 6.1e-15, "kT = 5 eV": 3.4e-14, "kT = 10 eV": 1.6e-13}, "agreement": "Its first level, at 7.73 eV, is 2% above ωB97M-V's vertical ionisation energy. Its peak is 12% above that on Hartree–Fock's levels, and its rate at kT = 3 eV is 22% above theirs."}, "in_ωB97M-V": {"dipole_moment_D": 0.1, "mean_polarisability_Å³": 16.4}, "atoms_in_ωB97X-D3(BJ)_Å": "In 0.000 0.000 0.000; H -1.631 0.466 -0.200; C 1.808 -1.880 1.664; N 0.520 -1.248 1.488; C -0.406 -1.562 2.554; H 1.705 -2.978 1.779; H 2.460 -1.706 0.795; H 2.341 -1.510 2.565; H -1.388 -1.093 2.376; H -0.044 -1.207 3.542; H -0.572 -2.655 2.645; C 2.840 0.540 -1.102; N 1.410 0.690 -1.256; C 1.049 1.370 -2.481; H 3.092 0.109 -0.122; H 3.356 1.519 -1.169; H 3.284 -0.112 -1.883; H -0.043 1.497 -2.555; H 1.505 2.380 -2.539; H 1.381 0.814 -3.382", "run_times": ["ωB97X-D3(BJ) relaxations of a neutral species, with its vibrations, and its single points in four functionals and with spin–orbit coupling, and its ions at that structure, its Hartree–Fock orbitals and its dipole in small fields, in PySCF (20 atoms): 794 s on 8 vCPUs (AMD EPYC).", "ωB97X-D3(BJ) single points of a neutral and its cation, with the neutral's Hartree–Fock orbitals and G0W0 levels, in PySCF (20 atoms): 75 s on 8 vCPUs (AMD EPYC)."]}